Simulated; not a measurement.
{"formula": "Cu2RhO2(SeO4)", "space_group": "C2/c", "property": "Bader charges", "method": {"name": "r²SCAN+U (U = 3 eV on Cu), with Bader's analysis of the density", "program": "our DFT code", "known_error": "In our tests on over 100 crystals, our DFT code's and VASP's mean charges of an element differed by 0.01 e in the median, and by about 0.3 e at most, in perchlorates, where our DFT code's match a calculation with all the electrons."}, "notes": ["Sites are numbered by element in the order of the structure's list, and are given only where an element's atoms differ by 0.05 e or more.", "A Bader charge is not an oxidation state: in a salt it's usually smaller, and in an alloy it also counts how the atoms share the space.", "Our own script averages the atoms' charges, and gives any maximum of the density on a bond between two like atoms of a non-metal or metalloid to those atoms.", "Electrons between the atoms, as in an electride, count as an atom's unless the density has a maximum there.", "The remaining notes are on the crystal's structure and ground state.", "r²SCAN+U can choose the wrong magnetic order, or give one to a crystal that really has none."], "caution": "The crystal's structure or ground state is in some doubt; see the notes after the results.", "values": {"mean_charges_e": {"Cu": 1.04, "Rh": 1.55, "Se": 2.41, "O": -1.01}, "charges_of_unlike_sites_e": {"O1": -0.97, "O2": -0.93, "O3": -1.12}, "mean_basin_volumes_Å3": {"Cu": 11.5, "Rh": 11.1, "Se": 8.4, "O": 11.4}}, "structure": {"cell": {"a": 9.69, "b": 8.889, "c": 5.19, "beta": 96.23}, "sites": [["Cu", "8f", 0.1978, 0.1035, 0.2946], ["Rh", "4e", 0, 0.4124, 0.25], ["Se", "4e", 0, 0.7822, 0.25], ["O", "8f", 0.1, 0.253, 0.0811], ["O", "8f", 0.1054, 0.4211, 0.5993], ["O", "8f", 0.1226, 0.101, 0.6506]], "relaxed_in": "r²SCAN+U (U = 3 eV on Cu)", "starting_structure": "a calculated one from the Alexandria database"}, "ground_state": {"method": "r²SCAN+U", "program": "our DFT code", "energy_above_hull_meV_per_atom": 151, "magnetic_order": "ferromagnetic", "kind_of_order_is_decided_in_this_method": false}, "notes_on_the_results": {"notes": ["The remaining notes are on the crystal's structure and ground state.", "The magnetic order is undecided, since the lowest states are too close to rank with confidence.", "The crystal comes out as a metal with its U, which suits insulators: a U favours moments, and an order of charges or orbitals that would open a gap can be missed."]}, "run_times": {"this_property": ["Our DFT code, r²SCAN+U single point with Bader charges (20 atoms, 448 k-points, spin-polarised): 1.9 min on 16 vCPUs (AMD EPYC)."]}}